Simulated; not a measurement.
{"formula": "MgCr2O2(PO4)2", "space_group": "P-1", "property": "magnetic ground state among collinear orders", "method": {"name": "r²SCAN+U (U = 1 eV on Cr)", "program": "dft", "known_error": "On oxides and halides with a U in our tests, it told rightly whether a magnet has a net moment or is an antiferromagnet in 158 of 184, missed measured ordered moments by 0.3 μB on average, and gave an order to 10 of 11 that really have none. Its competing phases and elements may have used any of our builds. Put on one zero, their energies agreed within 0.13 meV per atom in nine of ten, but about one magnetic run in fifty ended in another state."}, "notes": ["The moments are spins alone, and a site's is that within a sphere whose radius is about 0.4 of its atom's shortest bond.", "A label such as Cr1 counts that element's sites, in the structure's order."], "caution": "Some of these results are doubtful; see the notes after them.", "structure": {"cell": {"a": 5.043, "b": 5.288, "c": 6.925, "alpha": 109.5, "beta": 108.58, "gamma": 93.74}, "sites": [["Mg", "1a", 0, 0, 0], ["Cr", "1c", 0, 0.5, 0], ["Cr", "1g", 0, 0.5, 0.5], ["P", "2i", 0.3645, 0.1478, 0.73], ["O", "2i", 0.0451, 0.3895, 0.2303], ["O", "2i", 0.2399, 0.2345, 0.9166], ["O", "2i", 0.2435, 0.8516, 0.5844], ["O", "2i", 0.3172, 0.3491, 0.6123], ["O", "2i", 0.309, 0.8236, 0.1617]], "relaxed_in": "r²SCAN+U (U = 1 eV on Cr)", "starting_structure": "a calculated one from the Materials Project"}, "values": {"magnetic_order": "ferromagnetic", "kind_of_order_is_decided_in_this_method": true, "net_moment_μB_per_formula_unit": 4.0, "magnetisation_T": 0.29, "site_moments_μB": {"Cr1": 1.89, "Cr2": 1.71, "O1": -0.2}, "list_of_orders": [{"order": "parallel spins", "energy_meV_per_magnetic_atom": 0}, {"order": "spins opposed in none of the Cr1–Cr2 pairs at 3.46 Å, none of the Cr1–Cr1 pairs at 5.04 Å and all of the Cr1–Cr2 pairs at 5.27 Å", "energy_meV_per_magnetic_atom": 2.1}, {"order": "spins opposed in none of the Cr1–Cr2 pairs at 3.46 Å, all of the Cr1–Cr1 pairs at 5.04 Å and none of the Cr1–Cr2 pairs at 5.27 Å", "energy_meV_per_magnetic_atom": 2.2}, {"order": "spins opposed in all of the Cr1–Cr2 pairs at 3.46 Å, none of the Cr1–Cr1 pairs at 5.04 Å and none of the Cr1–Cr2 pairs at 5.27 Å", "energy_meV_per_magnetic_atom": 83}]}, "ground_state": {"method": "r²SCAN+U", "program": "dft", "energy_above_hull_meV_per_atom": 76}, "notes_on_the_results": {"notes": ["By their coarse meshes of k-points, the list's energies can be several meV off.", "Another structure of this formula, one from the Materials Project in space group P1, lies 40 meV per atom below the crystal.", "The pairs that O bridges at over 140° are Cr–O–Cr at 3.46 Å (140°).", "This is the lowest state found from 19 collinear starts. The list's distances and energies, per Cr, are from rougher runs with fewer k-points, on the structure relaxed from parallel spins. With the full k-points, and relaxed only where that promised a gain, the best other state lies 2.1 meV per Cr higher. The list leaves out further states, from +2.4 up.", "The electrons with a U may settle in several states, and this is the lowest that a search found in this cell.", "In our tests on oxides of tetravalent or pentavalent Cr, so narrow a gap in r²SCAN with a U was typically a quarter of HSE06's. So it may be several times too narrow, though the only one that we could set against measurement was too wide."]}}